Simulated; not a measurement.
{"defect": "a vacancy of O", "passivant": "Cl", "place": "0.1 Å into the amorphous Al₂O₃ from interface 1, bixbyite In₂O₃(001) under amorphous Al₂O₃", "stack": "amorphous Al₂O₃ on bixbyite In₂O₃(001)", "series": ["the passivants of one O vacancy (at O118, a vacancy of O) in a stack of amorphous Al₂O₃ on bixbyite In₂O₃(001), by the passivant", "Cl at the O vacancy of amorphous Al₂O₃ in a stack of amorphous Al₂O₃ on bixbyite In₂O₃(001), by its depth at interface 1, bixbyite In₂O₃(001) under amorphous Al₂O₃"], "model": "The clean cell has 230 atoms and is 10.2 × 10.2 Å in the plane. It repeats 15 Å of bixbyite In₂O₃ and 12 Å of amorphous Al₂O₃, with no vacuum. The periodic stack has 15 Å of bixbyite In₂O₃(001), at its own lattice, and 12 Å of amorphous Al₂O₃, with two abrupt interfaces and no hydrogen. The glass was melted and quenched between the crystal's faces, with springs to keep the crystal whole, on the learned potential NEP89, and then annealed on the learned potential PET-MAD, while a restraint kept the layers from polarising along the normal. This one was chosen from 8 that r²SCAN relaxed, by their energies, gaps, built-in fields and odd coordinations. r²SCAN aged it by keeping whichever of 140 local disturbances lowered it, and relaxed its atoms and its period. It is one model of many possible local structures. The disorder of so small a cell leaves a built-in field of about 0.5 V/nm in the film, in HSE06, which shifts its levels with depth.", "method": "Plane-wave PAW DFT in our DFT code, with waves that fade out about a cutoff of 510 eV and end at 561, the one k-point (¼, ¼, ¼) and 0.01 eV of Gaussian smearing. The meta-GGA r²SCAN and the screened hybrid HSE06 each relaxed all the atoms, at a fixed lattice. The learned potential PET-MAD, which knows no charge, relaxed 56 starts of the bare defect and 94 with the passivant, and proposed their forms. Rough neutral single points, and then the relaxed states' orbitals, suggested which charges could be stable with the Fermi level between about -0.3 and 4.2 eV on HSE06's scale below. No charge past ±4 was tried, nor past ±2 in a cell that differs from the clean one only by an O atom or an added H. r²SCAN relaxed the likeliest forms, and any that were built by rule, with the charge +2, +1 or 0 when bare and +3, +2, +1 or 0 with the passivant. In each charge that the bare defect or the passivated one held, it also relaxed any new form among the lowest two that another learned potential found from those forms and 32 or more distortions. For the bare and the passivated defect that search had two rounds, whose starts and forms are counted together, repeats included. The second had more and other distortions, and handed up to twice as many forms to r²SCAN. The search also started again from lower forms that other searches of this cell had reached. The bare defect's new moves were then tried in the passivated cell too. HSE06 relaxed the lowest of them, and further starts. Each charge's lowest state was then solved again with a free spin and a search for lower electronic states. A charge counts only if it stays at the defect, and its periodic images are removed by this study's own solution of Komsa and Pasquarello's model for layered dielectrics. The single points are only of the charges that HSE06 holds. So small a cell can't show a shallow level. A layer's band edges are calculated apart, in the same functional on a k-mesh, and lined up by the potential at its inner atoms. They are the bulk material's, and lack a thin layer's confinement, though a monolayer's are those of the lone sheet. A crystal's have r²SCAN's shift from spin–orbit coupling, which nothing else has, and a glass's lie in the tails of its bands. No energy has vibrations or temperature.", "known_errors": "Against 10 measured activation energies of H₂'s reaction with dangling bonds and of the H's loss, with zero-point terms, HSE06 was 0.35 eV off on average (16% of their size). That missed our marks, but beat predicting no change between like cases. The others' mean misses were: HISS 0.36 eV (17%), r²SCAN 0.39 eV (18%). At the Si and Ge of a channel, its barriers counted from H₂ in the gas were on average 0.33 eV too low (21%), and its energies to free an H atom 0.48 eV too high (18%). Some of the measured barriers count from H₂ dissolved in the oxide, which could move that first error by 0.1 eV (6%) either way. Those are all in Si, SiGe, SiC or SiO₂, and no other material's, passivant's or step's energy was checked. r²SCAN's anharmonic X–H stretches were on average 2.6% from 12 measured ones, some of them on free surfaces. That failed our check, as it did no better between like cases than predicting no change. Against 10 measured levels of dangling bonds at Si and SiC under SiO₂, HSE06 was 0.58 eV off on average (28% of the gap). That failed our check, as it did no better between like cases than predicting no change. On Si its +1/0 levels were on average 0.31 eV too low (28%), and its 0/−1 levels 0.13 eV too high (12%). On SiC those of a C adatom over a second-layer C, which may not be the measured centre, were 2.01 eV too high (62%). Against 46 measured levels of main-group defects in bulk crystals, placed in the middle of such stacks' channels, HSE06 gave a value for 43, and was 0.13 eV off on average (7% of the gap). That missed our marks, but beat predicting no change between like cases. Against 24 measured levels of transition metals placed likewise, HSE06 was 0.18 eV off on average (13% of the gap). That passed our check. Against 9 measured levels in insulators, which are less surely assigned, HSE06 gave a value for 7, and was 0.54 eV off on average (8% of the insulator's calculated gap), mostly too low. That missed our marks, but beat predicting no change between like cases. Against 36 measured valence offsets at insulators, HSE06 was 0.73 eV off on average (36% of their size), mostly too low. That missed our marks, but beat predicting no change between like cases. HSE06's isotropic hyperfine couplings were a median of 22% from 9 measured ones. That missed our marks, but beat predicting no change between like cases. A 4×4 k-mesh moved r²SCAN's formation energies of seven defects by up to 0.03 eV (about 1%) in a stack on Si that is 12 Å wide, and a Si vacancy's by 0.18 eV (about 5%) in one of 11 Å. The search for forms had one round unless the method says two, and it can miss a lower one, above all in a glass. After one round, a harder search put some charge over 0.1 eV lower in r²SCAN in 18 of 70 random defects, by 0.55 eV on average (19% of those formation energies) and up to 1.3. After two, a third round did so in 8 of 50 others, by 0.47 eV on average (23% of those formation energies) and up to 1.0. A state with fewer than two unpaired electrons had our DFT code's light search for lower electronic states, and its standard one lowered none of 180 such states. In 139 defects, VASP's r²SCAN levels on the same structures differed by 0.02 eV on average (0.8% of the first layer's HSE06 gap). In 73 cases drawn at random, a wider search from another seed found a passivated form over 0.1 eV lower in r²SCAN for 21, by up to 3.44 eV (74% of its binding energy). In 69 cases, VASP's r²SCAN binding energy on the same structures differed by 0.03 eV on average (0.5%).", "notes": ["Bare: In HSE06's charge +2, +1 and 0 the stack has rebonded well beyond the defect, and an atom over 5 Å away has moved by over 1 Å. Its energy and levels include that rearrangement.", "Bare: No vacancy was annealed. An ionic glass can close up around an ionised one, so charge +2 may reach lower forms, which would raise its levels. In two bulk cells of amorphous IGZO, anneals gained 0.5 to 0.9 eV, though much of that may have been the glass's own ageing.", "Bare: The defect may have further levels in its own layer's wider gap, since a charge whose orbital lies in the bands of bixbyite In₂O₃ can't be kept on it here.", "Bare: At a level outside the gap of bixbyite In₂O₃, one of the two charges would in time give its carrier to those bands. It stays at the defect here, since this thin cell's gap is wider or its own atoms hold it.", "With the passivant: Other charges were tried only in r²SCAN, which gave none that HSE06 took up. This cell can't show a shallow level.", "Bare: In HSE06's charge +2 and +1 the atoms that have moved or rebonded reach nearly or right across the cell, so that form may need its own periodic images. "], "conventions": "Edges, levels and orbitals count from each functional's own valence edge of bixbyite In₂O₃, where that layer comes nearest to the bare defect. A built-in field makes that edge vary with depth, which moves any energy that changes the charge. A binding energy is what it takes to remove the passivant, and a reaction energy is negative where passivation gives energy off. An energy at an edge or at mid-gap has the Fermi level there in bixbyite In₂O₃, and each defect in its lowest held charge. Atoms keep their numbers in the clean stack, added ones follow those, and z runs across the layers. Each near atom is at its periodic image nearest the defect, so a bond may cross the cell's edge. An IAO charge is an atom's charge in our DFT code's intrinsic atomic orbitals.", "band_edges_eV": {"HSE06": {"bixbyite In₂O₃": {"valence": 0.0, "conduction": 2.6}, "amorphous Al₂O₃": {"valence": -0.17, "conduction": 5.27}}, "HISS": {"bixbyite In₂O₃": {"valence": 0.0, "conduction": 3.55}, "amorphous Al₂O₃": {"valence": -0.25, "conduction": 6.25}}, "TASK": {"bixbyite In₂O₃": {"valence": 0.0, "conduction": 2.67}, "amorphous Al₂O₃": {"valence": -0.13, "conduction": 5.99}}, "r²SCAN": {"bixbyite In₂O₃": {"valence": 0.0, "conduction": 1.67}, "amorphous Al₂O₃": {"valence": -0.05, "conduction": 4.32}}, "G₀W₀ from HSE06, in the bulk crystal, on HSE06's scale, with no like correction to the defect's levels": {"known_error": "G₀W₀'s edges aren't shown to be better than the hybrids'. It has no vertex terms or vibrations, its gap of Si is 1.41 eV, or 26% over the 1.12 measured at room temperature, and a start from r²SCAN made seven crystals' gaps 6 to 15% narrower.", "bixbyite In₂O₃": {"valence": -0.86, "conduction": 2.54}}}, "binding_energy_eV": {"against a free Cl atom": {"with both in charge +1": {"HSE06": 1.48, "HISS": 1.67, "r²SCAN": 1.73}, "at the valence edge": {"HSE06": -1.34, "HISS": -1.75, "r²SCAN": -0.31}, "at mid-gap": {"HSE06": -0.04, "HISS": 0.02, "r²SCAN": 0.53}, "at the conduction edge": {"HSE06": 1.26, "HISS": 1.67, "r²SCAN": 1.36}}}, "reaction_energy_at_mid-gap_eV": {"exchanging atoms with Cl₂ molecules": {"HSE06": 1.34, "HISS": 1.18, "r²SCAN": 0.77}, "from HCl, giving off 1/2 H₂": {"HSE06": 2.32, "HISS": 2.2, "r²SCAN": 1.74}}, "effect on the gap of bixbyite In₂O₃": {"bare, it has the charge +2 across the gap, as a fixed charge or an ionised donor; with the passivant, it has the charge +1 across the gap, as a fixed charge or an ionised donor": ["HSE06", "r²SCAN"], "bare, it has a deep level in the gap; with the passivant, it has the charge +1 across the gap, as a fixed charge or an ionised donor": ["HISS"]}, "lowest_held_charges_as_the_Fermi_level_rises_through_that_gap": {"bare": {"HSE06": ["+2"], "HISS": ["+2", "+1"], "TASK": ["+2", "0"], "r²SCAN": ["+2"]}, "passivated": {"HSE06": ["+1"], "HISS": ["+1"], "r²SCAN": ["+1"]}}, "charge_transition_levels_eV": {"bare": {"+2/+1": {"HSE06": 2.81, "HISS": 3.42, "TASK": 2.36, "r²SCAN": 2.04}, "+1/0": {"HSE06": 2.97, "HISS": 3.66, "TASK": 2.34, "r²SCAN": 2.19}}, "passivated": "No deep level was found."}, "agreement_of_the_functionals": {"spread_of_the_binding_energy_at_mid-gap": "0.57 eV, where HSE06's binding energy is -0.04 eV", "all_give_the_reaction_with_the_elements_one_sign": true, "all_give_one_effect_on_the_gap": false}, "bare_at_mid-gap_in_HSE06": [{"charge": "+2", "net_spin_moment_mu_B": 0, "atoms": [{"atom": "Al127", "bonds_angstrom": {"O188": 1.71, "O216": 1.738, "O194": 1.819, "O180": 1.864}, "bond_angles_degrees": [88.4, 100.1, 103.4, 107.1, 123.7, 126.7], "iao_charge": 1.3, "iao_charge_in_the_clean_stack": 1.31}, {"atom": "Al130", "bonds_angstrom": {"O219": 1.75, "O176": 1.765, "O190": 1.773, "O113": 1.784}, "bond_angles_degrees": [96.2, 104.1, 105.0, 113.8, 116.5, 117.6], "iao_charge": 1.33, "iao_charge_in_the_clean_stack": 1.33}, {"atom": "In47", "bonds_angstrom": {"O219": 2.102, "O205": 2.11, "O99": 2.111, "O216": 2.147, "O98": 2.181}, "iao_charge": 1.25, "iao_charge_in_the_clean_stack": 1.26}, {"atom": "In45", "bonds_angstrom": {"O190": 2.069, "O97": 2.074, "O104": 2.075, "O86": 2.083}, "bond_angles_degrees": [81.8, 85.1, 89.3, 101.0, 110.7, 164.1], "iao_charge": 1.29, "iao_charge_in_the_clean_stack": 1.28}, {"atom": "In42", "bonds_angstrom": {"O194": 2.078, "O87": 2.113, "O86": 2.138, "O102": 2.14, "O103": 2.177}, "iao_charge": 1.27, "iao_charge_in_the_clean_stack": 1.26}, {"atom": "O117", "bonds_angstrom": {"Al121": 1.753, "Al156": 1.831, "In46": 2.318}, "bond_angles_degrees": [85.9, 108.9, 154.5], "iao_charge": -0.89, "iao_charge_in_the_clean_stack": -0.89}, {"atom": "O194", "bonds_angstrom": {"Al121": 1.804, "Al127": 1.819, "In42": 2.078}, "bond_angles_degrees": [90.9, 101.1, 136.0], "iao_charge": -0.88, "iao_charge_in_the_clean_stack": -0.85}, {"atom": "O116", "bonds_angstrom": {"Al159": 1.757, "Al160": 1.779, "Al153": 1.864}, "bond_angles_degrees": [92.2, 110.7, 112.7], "iao_charge": -0.89, "iao_charge_in_the_clean_stack": -0.88}], "distances_across_the_defect_angstrom": {"Al130–In45": 3.39, "Al127–In45": 3.49, "Al127–In47": 3.55, "Al130–In47": 3.63, "Al127–Al130": 3.9, "In47–In45": 3.95}, "new_bonds_angstrom": {"In46–O117": 2.32, "O116–Al160": 1.78, "Al127–O180": 1.86, "Al127–O194": 1.82, "Al130–O219": 1.75, "Al133–O230": 1.82, "Al139–O204": 2.03, "Al156–O203": 1.89, "Al164–O221": 1.84}, "broken_bonds_angstrom": {"In42–O117": 2.74, "In45–O194": 2.87, "O116–Al127": 3.64, "Al121–O188": 3.56, "Al128–O204": 2.9, "Al133–O196": 3.07, "Al133–O221": 3.1, "Al156–O180": 3.64, "Al160–O219": 3.3, "Al161–O230": 2.45, "Al164–O203": 2.73}, "largest_move_of_a_host_atom_angstrom": {"within 5 Å": 1.3, "beyond": 1.13}, "included_correction_for_periodic_images_eV": 0.31}], "passivated_in_HSE06": [{"charge": "+1", "net_spin_moment_mu_B": 0, "atoms": [{"atom": "Cl231", "bonds_angstrom": {"Al127": 2.23, "In47": 2.477, "In45": 2.505}, "bond_angles_degrees": [83.7, 98.7, 117.7], "iao_charge": -0.06}, {"atom": "Al133", "bonds_angstrom": {"O180": 1.738, "O196": 1.774, "O221": 1.794, "O210": 1.818}, "bond_angles_degrees": [88.0, 94.6, 115.1, 115.3, 117.6, 120.9], "iao_charge": 1.37, "iao_charge_in_the_clean_stack": 1.32}, {"atom": "O165", "bonds_angstrom": {"Al155": 1.756, "Al148": 1.837, "Al150": 1.99}, "bond_angles_degrees": [83.8, 137.5, 138.3], "iao_charge": -0.9, "iao_charge_in_the_clean_stack": -0.86}, {"atom": "O217", "bonds_angstrom": {"Al129": 1.69, "Al161": 1.705}, "bond_angles_degrees": [153.4], "iao_charge": -0.94, "iao_charge_in_the_clean_stack": -0.9}, {"atom": "Al150", "bonds_angstrom": {"O204": 1.756, "O198": 1.757, "O210": 1.855, "O222": 1.902, "O165": 1.99}, "iao_charge": 1.31, "iao_charge_in_the_clean_stack": 1.28}, {"atom": "O196", "bonds_angstrom": {"Al158": 1.736, "Al133": 1.774, "Al128": 2.078}, "bond_angles_degrees": [88.6, 117.4, 150.1], "iao_charge": -0.9, "iao_charge_in_the_clean_stack": -0.88}], "new_bonds_angstrom": {"In45–Cl231": 2.51, "In47–Cl231": 2.48, "O115–Al130": 1.89, "Al127–Cl231": 2.23, "Al130–O227": 2.12}, "broken_bonds_angstrom": {"Al133–O165": 2.89, "Al133–O217": 3.11, "Al150–O196": 2.99}, "largest_move_of_a_host_atom_angstrom": {"within 5 Å": 1.3, "beyond": 0.69}, "included_correction_for_periodic_images_eV": 0.03, "near_atoms_angstrom": {"Cl231": [0.0, 0.0, 0.0], "Al127": [-0.94, 1.46, 1.4], "In47": [1.1, 2.02, -0.93], "In45": [-2.07, -0.83, -1.14], "O190": [-1.23, -2.27, 0.27], "O219": [2.57, 0.88, 0.23], "O116": [0.52, 1.42, 2.44], "O216": [-0.74, 2.79, 0.31], "O104": [-0.48, -1.68, -2.35], "Al130": [0.23, -2.69, 1.19], "O176": [0.47, -1.56, 2.63], "O98": [1.9, 0.71, -2.38], "O194": [-3.03, 0.79, -0.14], "O113": [1.8, -2.57, 0.33], "O188": [-2.3, 0.69, 2.24], "In43": [3.14, -0.68, -1.04], "Al153": [1.04, -0.06, 3.36], "O180": [-4.08, 2.67, 2.6], "O210": [-2.83, 1.08, 4.82], "Al158": [4.21, 0.05, 4.32], "Al161": [-0.94, 4.81, 3.65], "Al148": [-0.87, 1.93, 5.78], "Al133": [-4.02, 2.35, 4.31], "O217": [-2.63, 5.05, 3.62], "O198": [-1.29, 0.44, 6.86], "O196": [4.74, 1.54, 5.04], "Al150": [-3.0, 0.79, 6.64], "O165": [-2.33, 2.67, 6.63], "O222": [-3.68, -0.98, 6.64], "Al129": [-4.14, -4.93, 4.34], "O221": [-4.37, 3.76, 5.36], "Al128": [4.99, 2.74, 6.72], "O204": [-4.45, 1.24, 7.53], "Al155": [-2.8, 4.22, 7.31]}}], "higher_forms_with_the_passivant": {"charge +1": {"HSE06": [{"eV_higher": 0.21, "net_spin_moment_mu_B": 0, "new_bonds_angstrom": {"In45–Cl231": 2.55, "In47–Cl231": 2.45, "O115–Al130": 1.86, "Al121–O216": 2.23, "Al127–Cl231": 2.25}, "broken_bonds_angstrom": {"In43–O113": 2.76, "In47–O216": 3.7, "Al133–O165": 2.91, "Al133–O217": 3.21, "Al148–O210": 2.37, "Al150–O196": 3.01}}], "r²SCAN": [{"eV_higher": 0.19, "net_spin_moment_mu_B": 0, "new_bonds_angstrom": {"In45–Cl231": 2.55, "In47–Cl231": 2.46, "O115–Al130": 1.86, "Al121–O216": 2.18, "Al127–Cl231": 2.24}, "broken_bonds_angstrom": {"In47–O216": 3.72, "Al133–O165": 2.91, "Al133–O217": 3.22, "Al148–O210": 2.35, "Al150–O196": 3.01}}, {"eV_higher": 0.29, "net_spin_moment_mu_B": 0, "new_bonds_angstrom": {"In45–Cl231": 2.51, "In47–Cl231": 2.47, "Al127–Cl231": 2.19, "Al130–O203": 1.91, "Al130–O227": 2.14, "Al133–O230": 1.96, "Al164–O221": 1.85}, "broken_bonds_angstrom": {"Al133–O196": 2.96, "Al133–O221": 2.94, "Al148–O165": 2.45, "Al164–O203": 3.41}}]}}, "charges_tried_and_not_held_with_the_passivant": {"r²SCAN": {"+3": "the charge or a change of bonds went elsewhere in the stack", "+2": "the charge or a change of bonds went elsewhere in the stack", "0": "an electron lay in the stack's own empty states, wholly or in part"}}, "run_times": ["r²SCAN relaxation in our DFT code, 41 runs (229 to 230 atoms): 71 to 779 s each on 16 vCPUs (AMD EPYC, Intel Xeon).", "search of the defect's forms with the learned potential PET-MAD, 4 runs (229 to 230 atoms): 280 to 461 s each on 16 vCPUs (AMD EPYC, Intel Xeon).", "r²SCAN single point with a search for lower states in our DFT code, 5 runs (229 to 230 atoms): 100 to 149 s each on 16 vCPUs (AMD EPYC).", "r²SCAN rough single points on the proposed forms in our DFT code, 12 runs (229 to 230 atoms): 34 to 140 s each on 16 vCPUs (AMD EPYC, Intel Xeon).", "relaxations with a learned potential, and not DFT, 8 runs (229 to 230 atoms): 9 to 30 s each on one shared H100.", "HSE06 relaxation in our DFT code (230 atoms): 186 s on 16 vCPUs (AMD EPYC).", "HSE06 single point with a search for lower states in our DFT code (230 atoms): 371 s on 32 vCPUs (AMD EPYC).", "HSE06 relaxation in our DFT code, 6 runs (229 to 230 atoms): 13 to 20 s each on one H200.", "HSE06 single point with a search for lower states in our DFT code, 4 runs (229 to 230 atoms): 27 to 65 s each on one H200.", "r²SCAN relaxation in our DFT code, 8 runs (229 to 230 atoms): 11 to 21 s each on one H100.", "r²SCAN single point with a search for lower states in our DFT code, 3 runs (229 atoms): 11 to 19 s each on one H100.", "HSE06 relaxation in our DFT code, 3 runs (229 atoms): 12 to 19 s each on one H100.", "HSE06 single point with a search for lower states in our DFT code, 3 runs (229 atoms): 33 to 59 s each on one H100.", "HISS single point with a search for lower states in our DFT code, 3 runs (229 atoms): 43 to 72 s each on one H100.", "HISS single point with a search for lower states in our DFT code (230 atoms): 462 s on 32 vCPUs (AMD EPYC).", "TASK single point with a search for lower states in our DFT code, 3 runs (229 atoms): 10 to 13 s each on one H100.", "TASK single point with a search for lower states in our DFT code (230 atoms): 94 s on 16 vCPUs (AMD EPYC).", "HISS single point with a search for lower states in our DFT code (230 atoms): 45 s on one H200."]}